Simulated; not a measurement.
{"title": "Selective deposition: HfCl₄ [hafnium tetrachloride] on a layer of the inhibitor aniline on bare Pt(111)", "layer": {"each_molecule_binds_by": "aniline → aniline*", "molecules_in_the_full_cell": 3, "molecules_per_nm2": 1.8, "note": "The layer is taken as given here, whether or not it would form and last at a process's temperature."}, "notation": "A star marks what is bound to the surface, and an inhibitor's group is written as its formula in square brackets.", "series": [{"series": "Selective deposition: HfCl₄ [hafnium tetrachloride] on a layer of aniline on each surface", "what_changes": "the surface"}, {"series": "Selective deposition: each precursor on a layer of aniline on bare Pt(111)", "what_changes": "the precursor"}, {"series": "Selective deposition: HfCl₄ [hafnium tetrachloride] on a layer of each inhibitor on bare Pt(111)", "what_changes": "the inhibitor"}], "method": {"slab": "The slab was cut from the bulk crystal, with 4 atomic layers. The lowest 2 are held at the bulk's places. Its pattern was then repeated in a wider cell. Learned potentials proposed the layer's packing. For this record DFT relaxed all but the 50 held atoms of the slab's 142 (Pt₁₀₀C₁₈H₂₁N₃), in a periodic cell of 13.88 by 13.88 Å at 120° (1.67 nm²) that is 27.5 Å high. Those atoms and that height are the full layer's.", "dft": "Plane-wave PAW DFT, with a cutoff of 570 eV (around which the plane waves fade out), a 2×2 mesh of k-points shifted from Γ by 0.5 and 0.5 of a step, Gaussian smearing of 0.2 eV and a dipole correction. Each gas is one molecule in a box, at the same cutoff. Structures were converged on r²SCAN+rVV10's own forces, to 0.05 eV/Å, or at worst 0.1, unless a doubt says otherwise, by our optimiser, in which a learned potential only chooses the next point. Each energy is then a single point with a search for lower electronic states, magnetic ones included. The values in optB88-vdW and rev-vdW-DF2 are such single points on r²SCAN+rVV10's structures, and not those methods' own minima or saddles.", "search": "The structures were proposed by the potential PET-MAD (PET-MAD-S 1.6, learned from r²SCAN without spin), with D3(BJ) added. For binding, the whole precursor was dropped on the layer from up to 32 starts, and the lowest were briefly annealed with the layer. A reaction's own start counts as bound too, unless the potential's way in to it has a hump that would hinder it. A lower start behind such a hump is noted, or listed as a reaction if it binds by over 1.8 eV. Each search's energies count from the lowest, in DFT, of a few forms of the layer alone, among them any lower one that it had itself made. These reactions were searched, unless a note says otherwise: the sort that is fastest on the clean face and up to two others, at the roomiest places that the layer leaves, and the likeliest of a few sorts of attack on the inhibitor. For each, the precursor was lowered into the layer from up to 32 starts, held with its bonds half made, and annealed. The lowest structures were climbed to saddles, or scanned along those bonds. Where the top was low, the precursor was also drawn back out by stages, to look for a higher point on its way in. DFT then converged the best path's top and its products, but didn't follow the path between them. A saddle has a negative curvature in DFT along the reacting bonds, and may have soft unstable motions besides. Where none was reached, the top is a structure that springs held, without the springs' energy, which can lie above or below the true saddle. Where the way in has a top too, the values are for the one whose free energy at 500 K is estimated to be higher, and each rate takes whichever is higher by its own method and temperature. A second learned potential also annealed some of the best structures, and its structure is used where DFT found that clearly lower. A lower pose or path, or another reaction altogether, may exist.", "warnings": "The optimiser's points go through the program's interface for dynamics, which can warn of a trajectory's energy whenever the search jumps to an unrelated structure. A real change of electronic state at a given structure shows against its single point, and is then listed as a doubt.", "states": "All of these are r²SCAN+rVV10's, unless a key names another method. An atom's number is its place in the cell, and a bonded neighbour is any atom within about 1.3 times the sum of the covalent radii, which at a saddle can be a mere contact. Energies count from the surface before the step, with any arriving gas far away. The dipole is the whole cell's, and is positive where its positive end is on top. The room above a site is the mean distance to the inhibitors' nearest heavy atom from points 1.5, 3 and 4.5 Å above it, each counted up to 6 Å. Positions are those of the precursor and the atoms that hold it, with the vacuum along +z.", "rates": "Rates are by transition-state theory, from each named method's energies on r²SCAN+rVV10's structures, with a value for each temperature. The spread is the range of the methods' logarithms. rev-vdW-DF2 and optB88-vdW are close kin, so their agreement shows little. Gases are ideal, with their translation, rigid rotation, symmetry number and spin. Vibrations from the clean face are r²SCAN+rVV10's harmonic ones for the same sort of state without the inhibitor, so they leave out any entropy that crowding takes. Estimated vibrations come from a rule of ours, which turns a gas's rigid motions into soft vibrations and is fitted to calculated ones, so their prefactors are only typical ones. On 919 calculated states, most of them outside that fit, it misses the free energy's thermal part by 12% on average (about 13-fold in a rate at 280 °C), and by far more with bulky ligands, so it's shifted to match a like calculated state where there is one. Every site is taken to cover 0.2 nm², to match the calculated one, to ignore its neighbours and to trap each molecule that strikes it while it's empty. Desorption follows from that by detailed balance. “At once” marks a constant over kT/h, about 10¹³ s⁻¹, where this theory fails and no spread is given. A reaction's rate is how fast an unreacted site is converted for good, if that were its only reaction. A product can fall back until its by-product leaves, or until a further step uses it up, which is assumed to take a second. Only the time that a site spends unreacted is counted, so a rate can exceed that step's. The rate includes the wait for a molecule, so it can't exceed the collisions, and methods that all reach that limit may still differ on the barrier. Tunnelling, other conformers and a weakly bound molecule's free gliding are left out, so the spread isn't the whole error. These are single steps on an ideal face, and not rates of growth."}, "known_errors": ["This method's transition states missed our check against measurements: r²SCAN+rVV10 put 18 of 19, mostly of small molecules on silicon and metals, lower against the gas than experiments do, and was off by 0.38 eV on average (76% of their mean size, or 3.7 decades in a rate at 250 °C), and rev-vdW-DF2 by 0.30 eV (59%). A second check judged r²SCAN+rVV10's mean errors by pass marks that we fixed beforehand. Its measurements are mostly of small molecules, and its desorptions mostly of weakly bound ones, near 200 K. The 55 free-energy barriers to desorption from metals were 22% off, mostly too high, which passes, but is no better than guessing one value for all (rev-vdW-DF2 was 30% off, mostly too low, and misses). Without Au and Ag r²SCAN+rVV10's error is 32%, which would miss. The 31 on bare oxides and graphite were 18% off, which passes (rev-vdW-DF2 was 29% off, and misses). The 20 prefactors of desorption were 1.5 decades off, mostly too high, which only just passes, but is no better than guessing one value for all. The 16 free-energy barriers to a first reaction on metals were 26% off, mostly too low, which misses (rev-vdW-DF2 was 26% off, mostly too low, and misses). The 14 free-energy barriers to a layer's decomposition on metals were 51% off, mostly too high, which misses, and is no better than guessing one value for all (rev-vdW-DF2 was 50% off, and misses). The worst was four times too high, in a perfect layer that left its fragments no free site, and 3 more layers gave no value. The 10 chances that a precursor reacts at a collision were 4.2 decades off, too high in 8, which misses, and is no better than guessing one value for all (rev-vdW-DF2 was 4.0 decades off, too high in 8, and misses). About half of those references are our estimates from the dose that saturates a face, whereas the calculation is for its best site. The 12 chances that H₂ or CH₄ reacts at a collision with a metal were 1.6 decades off, too high in 12, which passes (rev-vdW-DF2 was 1.0 decades off, too high in 10, and passes). The 43 full layers' densities were 27% off, which misses. On metals the outcome was right for 42 of 43 molecules that react on heating, and 18 of 27 that leave whole, which misses. Another 5 of its slowest cases hadn't ended. No rate was checked for a precursor of Mo, Ru or Hf, on a native oxide, or for any precursor on a layer.", "The layer is one packing in a small periodic cell, on an ideal slab, and a missing molecule repeats in every cell. A real layer has a range of gaps, and boundaries and dirt, and can spread aside to make room. A co-reactant can also change it, as by hydrolysing a silane's remaining ligands. So these numbers don't say whether a real film grows. No barrier in a layer has been checked against a measurement.", "Forty cases on layers were searched again, from another seed and with twice the effort. In r²SCAN+rVV10, 76 bound states moved by 0.06 eV on average (5% of the binding), and three were lower by 0.2 to 0.9 eV. 126 reactions' tops moved by 0.15 eV (13% of their mean distance from the gas's level): 12 were lower by 0.2 to 1.3 eV, and 14 higher by 0.2 to 1.0. So the fastest rate at 250 °C moved over a hundredfold on 17 of 75 faces. Both searches share their potentials and their rules for sites, and can miss the same path.", "Outside the rates, energies are electronic ones, extrapolated to no smearing, with no zero-point, thermal or entropy terms and no spin–orbit coupling. They hold for this slab and coverage, and the slab's size wasn't varied for this case.", "These are calculated steps on ideal slabs, and no forecast of whether or where a film grows, even where the methods agree. A rule that we built on such steps called 22 of 50 published cases of selective deposition rightly (44%), where always saying “no selectivity” gets 25."], "on_the_full_layer": {"the_layer_alone": {"room_above_the_roomiest_site_Å": 3.3, "work_function_eV": 3.66, "dipole_e_Å": 2.0}, "binding": {"doubts": ["Some of these results are doubtful; see the notes after them."], "value": {"quantity": "adsorption energy of the whole precursor, which is negative where it binds", "eV": {"r²SCAN+rVV10": -1.3, "optB88-vdW": -1.3, "rev-vdW-DF2": -1.12}, "agreement": "The slab's 3 methods with dispersion agree on the sign, and span 0.18 eV, or 14% of r²SCAN+rVV10's value."}, "held_by": "bonding of its Hf to an inhibitor's N", "shortest_distances_Å": {"its Hf to an inhibitor's N": 2.37}, "height_of_its_Hf_above_the_undisturbed_layer's_highest_heavy_atom_Å": 2.1, "bader_charge_of_the_bound_molecule_e": -0.1, "notes_on_the_results": {"doubts": ["The whole precursor also has a lower state between the inhibitors. In r²SCAN+rVV10 it lies at -1.60 eV from the gas, and a held structure on that way in at -1.03. The rates don't wait in it, and so may be too high where it's cool."]}}, "reactions": [{"sort": "scission of its Hf–Cl bond", "equation": "HfCl₄ → HfCl₃* + Cl*"}, {"sort": "an attack at the inhibitor's own N–H", "equation": "[C₆H₆N]H* + HfCl₄ → [C₆H₆N]HfCl₃* + HCl", "outcome": "Its products lie above any top that was found, so it rises to them.", "values": [{"quantity": "reaction energy with its last product in the gas, from the layer and the gas apart", "eV": {"r²SCAN+rVV10": 0.85, "optB88-vdW": 0.74, "rev-vdW-DF2": 0.84}, "agreement": "The slab's 3 methods with dispersion agree on the sign, and span 0.11 eV, or 13% of r²SCAN+rVV10's value."}], "states": [{"state": "the surface without what leaves", "energy_eV": 0.85, "lengths_Å": {"Hf143–N129": 1.98}, "height_of_its_Hf_above_the_undisturbed_layer's_highest_heavy_atom_Å": 1.8, "bonded_neighbours_Å": {"N129": "H136 1.04, C130 1.41, Hf143 1.98", "Hf143": "N129 1.98, Cl147 2.32, Cl145 2.32, Cl146 2.33"}, "bader_charges_e": {"N129": -1.33, "Hf143": 2.39}, "work_function_eV": 4.06, "dipole_e_Å": 1.63}], "notes_on_the_results": {"doubts": ["In the learned potential its products didn't keep the equation's bonds while they lay together on the surface, so only their energy apart is given."]}}], "rates": {"celsius": [150, 250, 350], "gas_pressure_Pa": 10, "log10_collisions_with_a_site_per_second": [4.2, 4.1, 4.1], "the_whole_molecule": {"vibrations": "estimated", "entropy_of_adsorption_J_per_mol_K_at_250_C_and_1_bar": -178, "desorption": {"log10_prefactor_per_second_at_250_C": 17.2, "arrhenius_activation_energy_eV_at_250_C": {"r²SCAN+rVV10": 1.24, "rev-vdW-DF2": 1.06, "optB88-vdW": 1.23}, "log10_rate_constant_per_second": {"r²SCAN+rVV10": [2.4, 5.2, 7.1], "rev-vdW-DF2": [4.6, 7.0, 8.6], "optB88-vdW": [2.5, 5.3, 7.2], "spread": [2.2, 1.8, 1.5]}}, "log10_share_of_sites_taken_if_it_did_not_react": {"r²SCAN+rVV10": [0.0, -1.1, -3.0], "rev-vdW-DF2": [-0.5, -2.9, -4.5], "optB88-vdW": [0.0, -1.2, -3.1], "spread": [0.5, 1.8, 1.5]}}, "reactions": [{"equation": "HfCl₄ → HfCl₃* + Cl*"}, {"equation": "[C₆H₆N]H* + HfCl₄ → [C₆H₆N]HfCl₃* + HCl, where the inhibitor's group is in square brackets", "note": "Its energy rises all the way to its products, with no transition state.", "vibrations": "estimated", "log10_rate_per_site_per_second_if_it_were_the_only_reaction": {"r²SCAN+rVV10": [-9.0, -5.5, -4.3], "rev-vdW-DF2": [-7.2, -5.4, -4.2], "optB88-vdW": [-7.6, -4.5, -3.4], "spread": [1.8, 1.0, 0.9]}}]}}, "on_the_layer_with_one_molecule_missing": {"the_layer_alone": {"room_above_the_roomiest_site_Å": 5.9, "work_function_eV": 4.1, "dipole_e_Å": 1.59}, "binding": {"value": {"quantity": "adsorption energy of the whole precursor, which is negative where it binds", "eV": {"r²SCAN+rVV10": -2.69, "optB88-vdW": -2.36, "rev-vdW-DF2": -2.22}, "agreement": "The slab's 3 methods with dispersion agree on the sign, and span 0.47 eV, or 17% of r²SCAN+rVV10's value."}, "held_by": "bonding of its Hf to the face's Pt, bonding of its Cl to the face's Pt and hydrogen bonding of its Cl to an inhibitor's H", "shortest_distances_Å": {"its Cl to the face's Pt": 2.49, "its Hf to the face's Pt": 2.67}, "height_of_its_Hf_above_the_undisturbed_layer's_highest_heavy_atom_Å": -0.5, "bader_charge_of_the_bound_molecule_e": -0.15}, "reactions": [{"sort": "scission of its Hf–Cl bond", "equation": "HfCl₄ → HfCl₃* + Cl*", "outcome": "Its products didn't keep their bonds as DFT relaxed them."}], "not_searched": ["No further reaction was searched, since in the learned potential the precursor reacts freely with the face itself."], "rates": {"celsius": [150, 250, 350], "gas_pressure_Pa": 10, "log10_collisions_with_a_site_per_second": [4.2, 4.1, 4.1], "the_whole_molecule": {"vibrations": "estimated", "entropy_of_adsorption_J_per_mol_K_at_250_C_and_1_bar": -178, "desorption": {"log10_prefactor_per_second_at_250_C": 17.2, "arrhenius_activation_energy_eV_at_250_C": {"r²SCAN+rVV10": 2.63, "rev-vdW-DF2": 2.16, "optB88-vdW": 2.3}, "log10_rate_constant_per_second": {"r²SCAN+rVV10": [-14.2, -8.2, -4.1], "rev-vdW-DF2": [-8.6, -3.6, -0.3], "optB88-vdW": [-10.2, -4.9, -1.4], "spread": [5.6, 4.6, 3.8]}}, "log10_share_of_sites_taken_if_it_did_not_react": {"r²SCAN+rVV10": [0.0, 0.0, 0.0], "rev-vdW-DF2": [0.0, 0.0, 0.0], "optB88-vdW": [0.0, 0.0, 0.0], "spread": [0.0, 0.0, 0.0]}}}, "notes_on_the_results": {"doubts": ["No reaction with lasting products was found, which doesn't show that there is none."]}}, "run_times": ["annealing of the layer with the learned potential PET-MAD and D3(BJ), 2 runs (128 to 142 atoms): 347 to 363 s each on 16 vCPUs (Intel Xeon).", "search for the precursor's poses on the layer with the learned potential PET-MAD and D3(BJ), 2 runs (133 to 147 atoms): 348 to 725 s each on 16 vCPUs (AMD EPYC, Intel Xeon).", "search for the precursor's reaction in the layer with the learned potential PET-MAD and D3(BJ), 3 runs (133 to 147 atoms): 2,010 to 3,567 s each on 16 vCPUs (AMD EPYC, Intel Xeon).", "r²SCAN+rVV10 relaxation of a molecule in the DFT code, with the learned potential PET-MAD choosing the steps, 2 runs (2 to 5 atoms): 24 to 39 s each on 8 vCPUs (AMD EPYC).", "r²SCAN+rVV10 single point of a molecule in the DFT code, with a search for lower electronic states, 2 runs (2 to 5 atoms): 28 to 42 s each on 8 vCPUs (AMD EPYC).", "r²SCAN+rVV10 relaxation, with the learned potential PET-MAD choosing the steps, 11 runs (128 to 147 atoms): 98 to 1,959 s each on 16 vCPUs (AMD EPYC, Intel Xeon).", "anneals by molecular dynamics, and relaxations with a learned potential, and not DFT, 7 runs (133 to 147 atoms): 123 to 181 s each on one shared H100.", "r²SCAN+rVV10 single point, with a search for lower electronic states, 11 runs (128 to 147 atoms): 1,698 to 6,622 s each on 16 vCPUs (AMD EPYC, Intel Xeon).", "r²SCAN+rVV10 held relaxation, with the learned potential PET-MAD choosing the steps, 2 runs (147 atoms): 251 to 1,312 s each on 16 vCPUs (AMD EPYC, Intel Xeon).", "r²SCAN+rVV10 search for a saddle in the DFT code, with the learned potential PET-MAD choosing the steps, 3 runs (133 to 147 atoms): 1,185 to 3,056 s each on 16 vCPUs (AMD EPYC, Intel Xeon).", "a run of the DFT code that needed more memory (147 atoms): 1,016 s on 16 vCPUs (AMD EPYC).", "r²SCAN+rVV10 single point, with a search for lower electronic states (147 atoms): 1,338 s on 32 vCPUs (Intel Xeon).", "rev-vdW-DF2 single point, with a search for lower electronic states, 12 runs (128 to 147 atoms): 850 to 3,135 s each on 16 vCPUs (AMD EPYC, Intel Xeon).", "optB88-vdW single point, with a search for lower electronic states, 12 runs (128 to 147 atoms): 964 to 3,594 s each on 16 vCPUs (AMD EPYC, Intel Xeon).", "rev-vdW-DF2 single point of a molecule in the DFT code, with a search for lower electronic states, 2 runs (2 to 5 atoms): 21 to 55 s each on 8 vCPUs (Intel Xeon).", "optB88-vdW single point of a molecule in the DFT code, with a search for lower electronic states, 2 runs (2 to 5 atoms): 24 to 61 s each on 8 vCPUs (AMD EPYC, Intel Xeon)."]}